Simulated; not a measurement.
{"step": "NH3* → NH2* + H*", "covered_by": "CH2CHCH2*, 3 in the cell, or 2.8 a nm²", "face": "Rh(211)", "about": "Part of a network of reactions for the thermal atomic layer deposition of Rh on itself. The slab was cut from the crystal at rev-vdW-DF2's lattice (a = 3.811 Å), and is 8.4 Å thick, with its lowest 50% of atoms held. It has (111) terraces three atoms wide, between (100) steps. In rev-vdW-DF2's tests of this slab with Cl, CO and an adatom, a finer k-mesh than the energies' moved an energy of adsorption by up to 0.02 eV (1.3%), a wider cell (where the site was the same) by 0.006 eV (0.4%), and more held layers by 0.03 eV (1.7%), where the percentages are of those energies' mean size. The clean slab has no moment in rev-vdW-DF2, but r²SCAN+rVV10 has a magnetic state that is 2 meV an atom lower, which isn't used.", "method": "Plane-wave PAW DFT in our DFT code. rev-vdW-DF2 made the structures and vibrations, from starts that learned potentials proposed, and r²SCAN+rVV10, optB88-vdW and RPBE are single points on those structures. optB88-vdW is close kin to rev-vdW-DF2, so their agreement shows little. RPBE has no dispersion, so it binds large fragments too weakly, to the slab and to each other. A star marks what is adsorbed. Energies are electronic, with no zero-point energy unless they say so. PET-MAD ran with D3 dispersion. The slab is Rh72, with its lowest 36 atoms held, in a cell of 1.07 nm² by 25 Å, with a dipole correction. Its k-mesh is 2×2 shifted for structures and 3×3 for energies, which are extrapolated from a Gaussian smearing of 0.2 eV. Each energy had a search for lower electronic states. rev-vdW-DF2's also tested for a magnet, and the other methods have spin only where it found one. In a bond or a structure the slab's atoms are marked (s) and the layer's (l), and z is from the slab's highest atom under the layer alone. Atoms count as bonded within 1.22 times the sum of their covalent radii plus 0.1 Å, and hollows of different stacking aren't told apart. Wavenumbers are with the slab held still, so by the reduced mass the stretch of a bond to one of its atoms is too low, by up to about half where that atom is much the lighter. The layer is held still too, so the stretch of a heavy atom's bond to one of its light atoms can be several times too low. The layer's copies are spectators, and whatever the equation names is added to them. Every structure has that same count, which stay whole on the slab but are arranged anew, and its energy is taken against the layer alone, as its own search arranged it, which needn't be the lowest way. What is added can squeeze the spectators into the rest of a small cell, which can cost more than on a wide face at this coverage. Only a metal atom that is added, bare or in a complex, may bond to spectators, and not if one of its ligands is their like. Any other bond to one counts as another species, and so as another step. Whether such a layer would form, or last at a process's temperature, isn't tested here. Each reactant and product is at its lowest found, in a cell of its own with the whole layer.", "the_layer_alone_in_rev-vdW-DF2": {"copies_by_their_bonds": {"C to 1 Rh (×3)": 3}}, "search": "The learned potential PET-MAD began 18 scans and 40 guesses with the bonds half made, tried tops in 112 further arrangements of the spectators, and refined the lowest. DFT tried 3 of its lowest paths, and a lower one may exist. Moves between sites, of the spectators too, are taken to be faster than the step.", "known_errors": ["Against 15 barriers of small molecules on Ru, Rh, Ir and NiAl, derived from measurements (three are those of functionals that match molecular beams, one of them RPBE), the mean absolute error was 0.41 eV (46% of the mean size) in rev-vdW-DF2, 0.50 (55%) in r²SCAN+rVV10, 0.35 (39%) in optB88-vdW and 0.16 (18%) in RPBE. On average rev-vdW-DF2 put the 7 from the gas 0.56 eV (77%) too low, the 5 splittings on the surface 0.29 eV (31%) too low and the 3 recombinations 0.28 eV (22%) too high. In rev-vdW-DF2, 29 differences between them of over 0.2 eV (0.87 on average) were 58% off, and 86% had the right sign. So rev-vdW-DF2 missed our pass mark (0.2 eV and 25%, with differences under 50% off and 85% right in sign). RPBE met it. Trends between faces are barely tested. No measured case had a halogen, a precursor or a large ligand, or was on Mo or a silicide.", "That check is of clean faces. Among spectators only two values were checked, water's binding among O on Ru and CO's barrier to burning among O on Rh (with 0.44 of a layer, against the measured 0.5), and the mean absolute error was 0.18 eV (20% of the mean size) in rev-vdW-DF2, 0.33 (37%) in r²SCAN+rVV10, 0.18 (21%) in optB88-vdW and 0.27 (30%) in RPBE. These are too few for a pass.", "A lower arrangement may exist. A fragment that is no step's reactant has seldom had such a start.", "Of 161 random states and tops on covered faces, a search twice as long from another seed found one lower by over 0.1 eV for 29 (18%), by 1.12 eV at most, and only a higher one for 25. It found one for 1 of the 2 that had none.", "In 14 random cases with no spin in the narrower cells, VASP's r²SCAN+rVV10 gave the saddles' heights over their two ends within 0.008 eV of this program's on average (1.0% of their mean size), and 0.04 eV at worst."], "outcome": "The top is a saddle that was converged on DFT's forces, with a negative curvature along its mode. DFT relaxations from its two sides gave the structures before and after it. Those could stop at 0.05 eV/Å, so either may be a shelf and no true minimum.", "top_above_the_reactants_eV": {"covered": {"rev-vdW-DF2": 1.26, "r²SCAN+rVV10": 1.31, "optB88-vdW": 1.32, "RPBE": 1.41, "range": "0.15 eV, 11% of their mean size (0.06 eV without RPBE)"}, "clean": {"rev-vdW-DF2": 0.86, "r²SCAN+rVV10": 0.86, "optB88-vdW": 0.91, "RPBE": 0.97}}, "top_above_the_free_molecule_eV": {"covered": {"rev-vdW-DF2": 0.38, "r²SCAN+rVV10": 0.28, "optB88-vdW": 0.42, "RPBE": 1.23, "range": "0.95 eV, 165% of their mean size (0.14 eV without RPBE)", "signs": "agree"}, "clean": {"rev-vdW-DF2": -0.34, "r²SCAN+rVV10": -0.47, "optB88-vdW": -0.29, "RPBE": 0.26}}, "top_above_the_products_eV": {"covered": {"rev-vdW-DF2": 1.33, "r²SCAN+rVV10": 1.46, "optB88-vdW": 1.34, "RPBE": 1.23, "range": "0.23 eV, 17% of their mean size (0.13 eV without RPBE)"}, "clean": {"rev-vdW-DF2": 1.21, "r²SCAN+rVV10": 1.29, "optB88-vdW": 1.23, "RPBE": 1.21}}, "reaction_energy_eV": {"covered": {"rev-vdW-DF2": -0.07, "r²SCAN+rVV10": -0.15, "optB88-vdW": -0.02, "RPBE": 0.18, "range": "0.33 eV, 314% of their mean size (0.13 eV without RPBE)", "signs": "differ, but only by RPBE's"}, "clean": {"rev-vdW-DF2": -0.35, "r²SCAN+rVV10": -0.43, "optB88-vdW": -0.32, "RPBE": -0.24}}, "rise_of_the_top_from_the_clean_face_eV": {"rev-vdW-DF2": 0.72, "r²SCAN+rVV10": 0.75, "optB88-vdW": 0.72, "RPBE": 0.97, "range": "0.25 eV, 32% of their mean size (0.03 eV without RPBE)", "signs": "agree"}, "rates": {"about": "By transition-state theory, at kT/h over the highest in free energy of the top and the two sides, with no tunnelling, diffusion or count of equivalent paths. Where two fragments meet, a constant is per site, and is to be multiplied by both coverages. The adsorbate's atoms vibrate harmonically on a rigid slab, with imaginary modes and those under 50 cm⁻¹ raised to that, which understates the entropy of what is loosely bound. They leave out the layer's own vibrations and the entropy of its arrangements.", "°C": [200, 300, 400], "forward": {"rev-vdW-DF2_zero_point_change_to_the_top_eV": -0.27, "rev-vdW-DF2_prefactor_over_the_top_at_300_°C_per_s": "2.8e+12", "log10_rate_constant_per_s": {"rev-vdW-DF2": [1.9, 3.8, 5.2], "r²SCAN+rVV10": [1.3, 3.3, 4.8], "optB88-vdW": [1.2, 3.3, 4.7], "RPBE": [0.2, 2.4, 4.0], "range": [1.7, 1.4, 1.2], "range_without_RPBE": [0.7, 0.5, 0.5]}}, "backward": {"rev-vdW-DF2_zero_point_change_to_the_top_eV": -0.11, "rev-vdW-DF2_prefactor_over_the_top_at_300_°C_per_s": "2.2e+13", "log10_rate_constant_per_s": {"rev-vdW-DF2": [0.3, 2.7, 4.3], "r²SCAN+rVV10": [-1.1, 1.5, 3.4], "optB88-vdW": [0.2, 2.6, 4.3], "RPBE": [1.3, 3.5, 5.0], "range": [2.4, 2.0, 1.6], "range_without_RPBE": [1.4, 1.2, 0.9]}}, "from_the_gas": {"about": "Of an ideal gas that is trapped at every collision, and then either leaves or takes this step, on 15 sites a nm². It assumes a free way to where the path begins, which may be a ready hole in the layer, so the real chance may be orders of magnitude lower.", "collisions_per_site_and_s_at_10_Pa": [20000.0, 18000.0, 16000.0], "log10_chance_per_collision_if_the_way_in_is_free": {"rev-vdW-DF2": [-5.4, -4.9, -4.5], "r²SCAN+rVV10": [-4.3, -4.0, -3.7], "optB88-vdW": [-5.9, -5.3, -4.8], "RPBE": [-14.4, -12.3, -10.8], "range": [10.1, 8.3, 7.1], "range_without_RPBE": [1.6, 1.3, 1.1]}}}, "in_rev-vdW-DF2": {"apart": {"NH3*": "N to 1 Rh", "H*": "H to 3 Rh", "NH2*": "N to 2 Rh"}, "along_the_path": {"before": {"eV_against_the_top_on_the_structures_mesh": -1.16, "parting_N1–H4_Å": 1.03, "bonded": "N to 1 Rh"}, "top": {"eV_against_the_top_on_the_structures_mesh": 0.0, "parting_N1–H4_Å": 1.75, "bonded": "N to 1 Rh; H to 2 Rh"}, "after": {"eV_against_the_top_on_the_structures_mesh": -0.87, "parting_N1–H4_Å": 3.33, "bonded": "N to 2 Rh; H to 2 Rh"}}, "at_the_top": {"bonds_to_the_slab_Å": {"N1–Rh(s)": [2.04], "H4–Rh(s)": [1.78, 1.98]}, "own_bonds_Å": {"N1–H2": 1.03, "N1–H3": 1.03}, "bader_charge_e": -0.22, "bader_charges_e": {"N1": -0.95, "H2": 0.34, "H3": 0.34, "H4": 0.05}, "work_function_eV": {"the_layer_alone": 4.25, "with_it": 4.07}, "wavenumbers_cm-1": "516i 150 265 325 462 532 579 686 747 1421 3311 3431", "to_the_nearest_spectators_Å": ["H3–H(l) 2.14", "H4–H(l) 2.54", "N1–H(l) 3.09"], "structure_Å": "N1 0.00 0.00 1.01; H2 -0.33 0.76 1.62; H3 0.54 -0.68 1.56; H4 -1.40 -0.81 0.34; Rh(s) 0.91 0.64 -0.69; Rh(s) -1.48 -0.14 -1.52; Rh(s) -2.79 -1.85 -0.04; H(l) 1.09 -2.73 1.81; H(l) -3.22 -1.73 1.86; H(l) 2.33 1.38 2.51"}}, "run_times": ["a search for a fragment's layers with the learned potential PET-MAD (152 atoms): 5,100 s on 16 vCPUs (AMD EPYC).", "anneals by molecular dynamics, and relaxations with a learned potential, and not DFT (96 atoms): 37 s on one shared H100.", "relaxations with a learned potential, and not DFT (96 atoms): 2 s on one shared H100.", "rev-vdW-DF2 relaxation of a slab in our DFT code, 4 runs (96 atoms): 194 to 557 s each on 16 vCPUs (AMD EPYC).", "rev-vdW-DF2 single point on a slab in our DFT code, with a search for lower electronic states, 4 runs (96 to 100 atoms): 27 to 535 s each on 16 vCPUs (AMD EPYC, Intel Xeon).", "a search for a fragment's poses with the learned potential PET-MAD (76 atoms): 84 s on 16 vCPUs (Intel Xeon).", "a search for a step's saddles with the learned potential PET-MAD, 2 runs (76 to 100 atoms): 736 to 1,919 s each on 16 vCPUs (AMD EPYC).", "a search for a fragment's poses among spectators with the learned potential PET-MAD (100 atoms): 563 s on 16 vCPUs (AMD EPYC).", "rev-vdW-DF2 search for a saddle and its ends in our DFT code, with the learned potential PET-MAD choosing the steps (100 atoms): 1,298 s on 16 vCPUs (AMD EPYC).", "r²SCAN+rVV10 single point on a slab in our DFT code, with a search for lower electronic states, 2 runs (96 to 100 atoms): 167 to 517 s each on 16 vCPUs (AMD EPYC, Intel Xeon).", "optB88-vdW single point on a slab in our DFT code, with a search for lower electronic states, 2 runs (96 to 100 atoms): 88 to 161 s each on 16 vCPUs (Intel Xeon).", "RPBE single point on a slab in our DFT code, with a search for lower electronic states, 2 runs (96 to 100 atoms): 60 to 71 s each on 16 vCPUs (Intel Xeon).", "rev-vdW-DF2 force constants of an adsorbate by finite differences in our DFT code (100 atoms): 385 s on 16 vCPUs (AMD EPYC)."]}